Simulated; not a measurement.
{"formula": "Sc3FeCo2", "space_group": "P4/mmm", "property": "relaxed structure and formation energy", "method": {"name": "r²SCAN", "program": "dft", "known_error": "On magnetic metals in our tests, it missed measured formation enthalpies by 0.08 eV per atom and volumes by 2% on average. Its competing phases and elements may have used any of our builds. Put on one zero, their energies agreed within 0.13 meV per atom in nine of ten, but about one magnetic run in fifty ended in another state."}, "notes": ["A learned potential took the relaxation's first steps, and DFT finished it. No distortion of lower symmetry was looked for, except any that an order of spins or orbitals brings, so the crystal may be unstable against one.", "The hull is built from a list of measured and predicted phases of these elements, in the same method. Most of those were relaxed by a learned potential and then loosely by DFT, which in a few left the potential's cell as it was.", "In our tests the cohesive energies of 22 transition metals missed by 0.4 eV per atom on average, and a compound carries its elements' errors in proportion.", "The states at the Fermi level are averaged over about 0.1 eV.", "A label such as Sc1 counts that element's sites, in the structure's order.", "The formation energy is relative to hcp Sc (ferromagnetic in r²SCAN, unlike the real metal; the moments lower that metal by about 40 meV per Sc atom), ferromagnetic bcc Fe and ferromagnetic fcc Co (lower in r²SCAN than its usual form).", "Our list of phases has no other structure of this formula, so none was compared.", "r²SCAN puts the magnetic metals Cr, Fe and Co too low in energy beside many of their compounds, so one that has been made can seem unstable, most of all where that element is among its competing phases. In our tests, the formation energies of CoSb, Co₂P, Zr₂Co, HfCo₂, FeGe, FeSi and Cr₃Si lay about 0.1 to 0.2 eV per atom above measured ones, but those of Pt's alloys with Cr or Fe (CrPt₃, FePt, FePt₃ and Fe₃Pt) lay about as far below.", "r²SCAN can give a metal moments that are too large, or that the real one lacks, and can choose the wrong order."], "values": {"formation_energy_eV_per_atom": -0.165, "energy_above_hull_meV_per_atom": 82, "cohesive_energy_eV_per_atom": 4.53, "band_gap_eV": 0.0, "states_at_fermi_level_per_eV_per_atom": 0.6, "unenhanced_sommerfeld_coefficient_mJ_per_K2_per_mol_of_atoms": 1.42, "density_g_per_cm3": 5.3, "volume_Å3_per_atom": 16.13, "magnetic_order": "ferromagnetic", "kind_of_order_is_decided_in_this_method": true, "net_moment_μB_per_formula_unit": 2.56, "dimensions_of_bonding": 3, "is_polar": false, "nearest_neighbours_Å": {"Sc–Co": 2.7, "Sc–Fe": 2.85}, "neighbours": {"Sc1": "8 Co at 2.73 Å and 6 Sc at 3.13 Å", "Sc2": "4 Co at 2.70 Å, 4 Fe at 2.85 Å and 6 Sc (5 at 3.13 and 1 at 3.59 Å)", "Fe": "8 Sc at 2.85 Å and 4 Fe at 3.13 Å", "Co": "8 Sc (4 at 2.70 and 4 at 2.73 Å) and 5 Co (4 at 3.13 and 1 at 3.18 Å)"}, "shortest_distances_of_other_pairs_Å": {"Fe–Co": 3.33}, "lowest_mixture_of_other_formulas": [{"formula": "ScCo", "space_group": "Pm-3m", "share_of_atoms": 0.556, "formation_energy_eV_per_atom": -0.295, "structure_is_from": "the Materials Project"}, {"formula": "Sc2Fe3Co", "space_group": "R-3m", "share_of_atoms": 0.333, "formation_energy_eV_per_atom": -0.25, "structure_is_from": "Alexandria"}, {"formula": "Sc", "share_of_atoms": 0.111}], "energy_above_that_mixture_meV_per_atom": 82}, "structure": {"cell": {"a": 3.134, "c": 9.849}, "sites": [["Sc", "1a", 0, 0, 0], ["Sc", "2g", 0, 0, 0.3175], ["Fe", "1d", 0.5, 0.5, 0.5], ["Co", "2h", 0.5, 0.5, 0.1615]], "relaxed_in": "r²SCAN", "before_relaxation": {"source": "a calculated one from the Alexandria database", "space_group": "P4/mmm", "cell": {"a": 3.11, "c": 9.39}, "sites": [["Sc", "1a", 0, 0, 0], ["Sc", "2g", 0, 0, 0.3351], ["Fe", "1d", 0.5, 0.5, 0.5], ["Co", "2h", 0.5, 0.5, 0.1647]]}}, "run_times": {"relaxation_and_ground_state": ["The learned potential PET-OMat, first guess at the structure, which DFT may not use (6 atoms): 10 s on 4 vCPUs (AMD EPYC).", "r²SCAN single point, 5 runs (spin-polarised): from 14 s (6 atoms, 128 k-points) to 2.4 min (12 atoms, 243 k-points, light settings) on 4 vCPUs, summing to 4.7 min.", "r²SCAN relaxation, 4 runs (spin-polarised): from 14 s (6 atoms, 432 k-points, 7 steps) to 56 s (24 atoms, 108 k-points, 5 steps) on 16 vCPUs (AMD EPYC), summing to 1.9 min.", "r²SCAN single point, 10 runs: from 7 s (6 atoms, 486 k-points, light settings) to 29 s (12 atoms, 242 k-points, spin-polarised, light settings) on 4 vCPUs, summing to 3.6 min.", "r²SCAN single point, 7 runs (spin-polarised): from 13 s (12 atoms, 256 k-points, light settings) to 1.7 min (24 atoms, 256 k-points) on 16 vCPUs (AMD EPYC), summing to 3.6 min.", "r²SCAN relaxation (6 atoms, 392 k-points, spin-polarised, 7 steps): 69 s on 16 vCPUs (AMD EPYC).", "r²SCAN single point with band energies (6 atoms, 1,024 k-points, bands at 234 k-points, spin-polarised): 14 s on 16 vCPUs (AMD EPYC).", "Together these used 2.4 vCPU-hours."]}}